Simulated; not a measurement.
{"formula": "ZrFeIrAl", "space_group": "F-43m", "property": "electronic permittivity and Born charges", "method": {"name": "HSE06 perturbation theory, with the ions held, on the structure from r²SCAN", "program": "dft", "known_error": "In our tests of HSE06 on 19 crystals without moments, the electronic permittivity was typically 2% from the measured one, and at worst 35% too low."}, "notes": ["The indices and the reflectance, at normal incidence, hold well below the gap and above the vibrations, and the polarisability is by Clausius and Mossotti's relation.", "The structure's stability wasn't tested in HSE06.", "The values leave out spin–orbit coupling.", "The remaining notes are on the crystal's structure and ground state.", "r²SCAN puts the magnetic metals Cr, Fe and Co too low in energy beside many of their compounds, so one that has been made can seem unstable, most of all where that element is among its competing phases.", "In an intermetallic compound, boride, carbide or silicide of a transition metal, the gap in r²SCAN can be too wide as well as too narrow."], "caution": "Some of these results are doubtful; see the notes after them.", "values": {"electronic_permittivity": 19.4, "refractive_index": 4.4, "principal_refractive_indices": [4.399, 4.399, 4.399], "birefringence": 0.0, "reflectance_below_the_gap": 0.396, "electronic_polarisability_Å3_per_formula_unit": 12.1, "electronic_permittivity_tensor": [[19.4, 0, 0], [0, 19.4, 0], [0, 0, 19.4]], "born_charges_e": [{"site": "Zr", "mean": 4.68}, {"site": "Fe", "mean": -2.38}, {"site": "Ir", "mean": -5.09}, {"site": "Al", "mean": 2.79}]}, "structure": {"cell": {"a": 6.183}, "sites": [["Zr", "4a", 0, 0, 0], ["Fe", "4c", 0.25, 0.25, 0.25], ["Ir", "4d", 0.75, 0.75, 0.75], ["Al", "4b", 0.5, 0.5, 0.5]], "relaxed_in": "r²SCAN", "starting_structure": "a calculated one from the Open Quantum Materials Database"}, "ground_state": {"method": "r²SCAN", "program": "dft", "energy_above_hull_meV_per_atom": 122, "magnetic_order": "none"}, "repeats": [{"of": "the electrons' response", "report": ["Electronic permittivity: no result. The second code's run in finite fields stopped before its end."]}], "notes_on_the_results": {"notes": ["Where the gap without exact exchange is narrow or closed, as it is here, HSE06's electronic permittivity can be far off."]}, "run_times": {"this_property": ["HSE06 single point (4 atoms, 5×5×5 k-mesh): 7 s on 16 vCPUs (Intel Xeon).", "HSE06 DFPT permittivity and Born charges with their ground state (4 atoms, 5×5×5 k-mesh, further k-points of its own for the field's response): 44 s on 16 vCPUs (Intel Xeon).", "Together these used 14 vCPU-minutes."]}}